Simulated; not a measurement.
{"formula": "La9Ru4In5", "space_group": "I4/mmm", "property": "surface energy and work function", "of": {"face": "(1 0 1)", "terminations": ["La, with In at 0.53 Å beneath it as cut", "Ru, with 2 La at 0.31 Å beneath it as cut"]}, "method": {"name": "r²SCAN on a slab", "program": "dft", "known_error": "In our r²SCAN tests, work functions were 0.2 eV too low on average and up to 0.7 (37 faces of 16 crystals), and five elements' mean surface energies within 21% of measurement; compounds' are untested."}, "notes": ["The surface stress is rough: in our test on one face of a metal, it went from 0.8 to 1.9 N/m with the mesh and the thickness.", "The cut breaks 16.1 La–In (3.46 to 4.18 Å), 9.4 La–Ru (2.63 to 3.36 Å), 8.0 La–La (3.33 to 3.94 Å) and 1.3 Ru–Ru (3.30 Å) bonds per nm², for the two new faces together.", "The slab's two sides differ, so its energy and stress are their means, and any pair of numbers is in the order of the terminations.", "The slab is bare and stoichiometric. A learned potential (PET-OMat) chose its cut and starting positions, from which r²SCAN relaxed it, with its middle held. A reconstruction may have been missed, and no other thickness was tried."], "structure": {"cell": {"a": 10.884, "c": 8.368}, "sites": [["La", "2a", 0, 0, 0], ["La", "16n", 0, 0.2788, 0.3011], ["Ru", "8i", 0.3484, 0, 0], ["In", "2b", 0, 0, 0.5], ["In", "8h", 0.2196, 0.2196, 0]], "relaxed_in": "r²SCAN", "starting_structure": "a calculated one from the Open Quantum Materials Database", "slab": {"atoms": 36, "thickness_A": 13.3, "surface_cell": {"a": 8.76, "b": 8.76, "gamma": 76.8}}}, "values": {"mean_surface_energy_J_per_m2": 0.87, "work_function_eV": [2.53, 3.03], "mean_tensile_surface_stress_averaged_over_directions_N_per_m": 0.8, "outer_atoms_move_out_from_slab_middle_A": [{"La": 0.14}, {"Ru": -0.46}]}, "ground_state": {"method": "r²SCAN", "program": "dft", "energy_above_hull_meV_per_atom": 0, "magnetic_order": "none"}, "notes_on_the_results": {"notes": ["Another cut of this face gives 0.85 J/m², as the mean of its two sides."]}, "run_times": {"this_property": ["The learned potential PET-OMat, first guess at the structure, which DFT may not use (18 atoms): 11 s on 4 vCPUs (AMD EPYC).", "The learned potential PET-OMat, screening and relaxations of candidate slabs, 3 runs (at most 112 atoms): from 80 s (1 face) to 5.7 min (12 faces) on 16 vCPUs (AMD EPYC), summing to 8.9 min.", "r²SCAN relaxation in a fixed cell, 5 runs (cell with vacuum): from 64 s (54 atoms, 16 k-points, 5 steps) to 2.8 min (36 atoms, 25 k-points, 8 steps) on 16 vCPUs (AMD EPYC), summing to 9.2 min.", "r²SCAN single point, 8 runs: from 44 s (54 atoms, 25 k-points, cell with vacuum) to 2.1 min (18 atoms, 400 k-points) on 16 vCPUs (AMD EPYC), summing to 10 min.", "Together these used 7.6 vCPU-hours.", "These runs were for 5 cuts of its faces together."]}}